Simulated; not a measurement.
{"material": "rutile TiO₂ with 2 Ga for Ti and 1 W for Ti in 8 formula units, in the lowest arrangement found, stress-free", "wanted": "its energy against competing phases", "series": ["rutile TiO₂ with 2 Ga for Ti in 8 formula units, made neutral, in the lowest arrangement found, stress-free: what makes it neutral changes", "rutile TiO₂ with 2 M for Ti and 1 W for Ti in 8 formula units, in the lowest arrangement found, stress-free: M changes", "rutile TiO₂ with 2 Ga for Ti and 1 M for Ti in 8 formula units, in the lowest arrangement found, stress-free: M changes", "rutile TiO₂ with n times 2 Ga for Ti and 1 W for Ti, in the lowest arrangement found, stress-free: the share changes"], "method": "Plane-wave PAW DFT in VASP 6.6.1 (a patched build, r10), at 0 K and without spin, in a neutral periodic cell, Ti₅Ga₂WO₁₆. It has a cutoff of 600 eV, mostly the GW potentials, a correction for Pulay stress, and 16 k-points, moved a quarter of a step off Γ. The learned potential PET-MAD relaxed all 12 distinct arrangements of the added and missing atoms. It then searched for distortions from 202 shaken starts, and PBEsol relaxed its lowest 6 minima and went on from the lowest. The arrangements had two searches, of which the second and longer favoured symmetric ones, and replaced the first only if PBEsol put it 3 meV per formula unit lower. As the cell repeats, its added W and Ga atoms form endless rows of sites under 4.7 Å apart. Each functional relaxed the atoms and the lattice itself, and went on downhill wherever a vibration at Γ was unstable, alone or with a strain, whose stiffness was taken from the learned potential. So only distortions with this cell's period were tried. Each other phase has its own search and relaxations, in a cell and on a k-mesh of its own. The α-PbO₂-type cell had no test of its vibrations in DFT. HSE06's energies are for the r²SCAN+rVV10 structures, as PBEsol's on a fine k-mesh plus the hybrid's change from it on a coarse one.", "definitions": "A formula unit is that of the undoped host, TiO₂, with its share of any added or missing atoms. Energies have no zero-point or thermal part, and no surfaces. A cell's framework is the bonds of the cations on Ti's sites, up to 1.3 times each one's mean length. The cell counts as its phase while it keeps most of the ideal framework's bonds, gains few others, and keeps roughly its shape, so it may be tilted, distorted, or rebuilt around a dopant. Coordinations are Hoppe's effective ones.", "known_errors": ["Against measurements, where the first method is judged by marks that were set beforehand.", "The enthalpy from undoped rutile to anatase, brookite and α-PbO₂-type TiO₂, in r²SCAN+rVV10, PBEsol, the LDA and HSE06: 3 changes are off by 169%, 287%, 240% and 305% of their mean size (mark 50%); the sign is right in 0, 0, 0 and 0 of 3 (mark 100%). That misses.", "Every method here puts undoped anatase, brookite and α-PbO₂-type TiO₂ below rutile, though all three are measured to lie above it.", "In four cases, finer k-meshes moved these energies by up to 1.5 meV per formula unit (6% of that difference), and HSE06's by up to 4 meV (1% of that one).", "A doped cell is one arrangement, and not an average over them. So the arrangement, and the cell's shape, can decide the sign of a change, and of a trend with the share.", "The learned potential slightly favours polar forms. Of the first 135 cells that were searched again from another seed, two ended lower, by 1 and 4 meV per formula unit. "], "the anatase phase's energy over the rutile one's, in meV per formula unit": {"r²SCAN+rVV10": 39.2, "PBEsol": -18.2, "LDA": 14.1, "HSE06": -52.1, "methods_agree_on_the_sign": "no"}, "the α-PbO₂-type phase's energy over the rutile one's, in meV per formula unit": {"r²SCAN+rVV10": -35.2, "PBEsol": -30.3, "LDA": -37.5, "HSE06": -17.6, "methods_agree_on_the_sign": "yes"}, "changes": {"from": "rutile TiO₂, stress-free", "the anatase phase's energy over the rutile one's, in meV per formula unit": {"r²SCAN+rVV10": 43.5, "PBEsol": 44.6, "LDA": 48.7, "HSE06": 39.2, "methods_agree_on_the_sign": "yes"}, "the α-PbO₂-type phase's energy over the rutile one's, in meV per formula unit": {"r²SCAN+rVV10": -8.6, "PBEsol": -7.9, "LDA": -9.0, "HSE06": -11.4, "methods_agree_on_the_sign": "yes"}}, "each_phase_in_r²SCAN+rVV10": {"rutile": {"space_group": "C2", "a_b_c_A": [4.59, 4.59, 2.961], "volume_per_formula_unit_A3": 31.19, "mean_bond_A_and_coordination": {"Ti": [1.945, 5.7], "W": [1.908, 5.9], "Ga": [1.979, 6.0]}, "framework's_bonds": {"ideal": 48, "lost": 0, "new": 0}, "largest_shift_from_an_ideal_site_A": 0.14, "HSE06_gap_eV": 3.41}, "anatase": {"space_group": "Cm", "a_b_c_A": [3.779, 3.765, 9.632], "volume_per_formula_unit_A3": 34.26, "mean_bond_A_and_coordination": {"Ti": [1.943, 5.8], "Ga": [1.968, 5.9], "W": [1.906, 5.9]}, "framework's_bonds": {"ideal": 48, "lost": 0, "new": 0}, "largest_shift_from_an_ideal_site_A": 0.09, "HSE06_gap_eV": 3.79}, "α-PbO₂-type": {"space_group": "P1", "a_b_c_A": [4.537, 5.518, 4.896], "volume_per_formula_unit_A3": 30.64, "mean_bond_A_and_coordination": {"Ti": [1.933, 5.3], "Ga": [1.972, 5.8], "W": [1.897, 5.6]}, "framework's_bonds": {"ideal": 48, "lost": 0, "new": 0}, "largest_shift_from_an_ideal_site_A": 0.15, "HSE06_gap_eV": 4.07}}, "run_times": ["a search with the learned potential PET-MAD, 4 runs (24 atoms): 78 to 165 s each on 16 vCPUs (AMD EPYC).", "a search with the learned potential PET-MAD, 3 runs (24 atoms): 150 to 237 s each on 32 vCPUs (AMD EPYC).", "PBEsol relaxation in VASP, 23 runs (24 atoms): 54 to 949 s each on 16 vCPUs (AMD EPYC, Intel Xeon).", "PBEsol forces on displaced atoms in VASP, 10 runs (24 atoms): 602 to 1,064 s each on 16 vCPUs (AMD EPYC, Intel Xeon).", "r²SCAN+rVV10 relaxation in VASP, 4 runs (24 atoms): 674 to 1,562 s each on 16 vCPUs (AMD EPYC, Intel Xeon).", "PBEsol permittivity and Born charges by perturbation theory in VASP, 3 runs (24 atoms): 690 to 1,192 s each on 16 vCPUs (AMD EPYC).", "r²SCAN+rVV10 forces on displaced atoms in VASP, 9 runs (24 atoms): 829 to 1,518 s each on 16 vCPUs (AMD EPYC, Intel Xeon).", "r²SCAN+rVV10 forces on a crystal that slides across the grid in VASP, 4 runs (24 atoms): 240 to 1,956 s each on 16 vCPUs (AMD EPYC, Intel Xeon).", "r²SCAN+rVV10 relaxation under constant forces in VASP, 10 runs (24 atoms): 810 to 2,075 s each on 16 vCPUs (AMD EPYC, Intel Xeon).", "r²SCAN+rVV10 levels on a fine mesh in VASP (24 atoms): 923 s on 16 vCPUs (AMD EPYC).", "PBEsol relaxation under constant forces in VASP, 2 runs (24 atoms): 683 to 843 s each on 16 vCPUs (AMD EPYC).", "PBEsol levels on a fine mesh in VASP, 4 runs (24 atoms): 174 to 363 s each on 16 vCPUs (AMD EPYC, Intel Xeon).", "LDA relaxation in VASP, 3 runs (24 atoms): 85 to 1,137 s each on 16 vCPUs (AMD EPYC).", "LDA forces on displaced atoms in VASP, 5 runs (24 atoms): 138 to 1,044 s each on 16 vCPUs (AMD EPYC).", "LDA permittivity and Born charges by perturbation theory in VASP (24 atoms): 1,334 s on 16 vCPUs (AMD EPYC).", "LDA relaxation under constant forces in VASP (24 atoms): 783 s on 16 vCPUs (AMD EPYC).", "LDA levels on a fine mesh in VASP (24 atoms): 250 s on 16 vCPUs (AMD EPYC).", "HSE06 single point in VASP, 3 runs (24 atoms): 1,047 to 1,256 s each on 32 vCPUs (AMD EPYC).", "dielectric-dependent hybrid single point in VASP (24 atoms): 529 s on 32 vCPUs (Intel Xeon)."]}